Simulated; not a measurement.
{"formula": "Pb2NiCl6", "space_group": "P2_1/c", "property": "Bader charges", "method": {"name": "r²SCAN+U+rVV10 (U = 2.4 eV on Ni), with Bader's analysis of the density", "program": "our DFT code", "known_error": "In our tests on over 100 crystals, our DFT code's and VASP's mean charges of an element differed by 0.01 e in the median, and by about 0.3 e at most, in perchlorates, where our DFT code's match a calculation with all the electrons."}, "notes": ["A Bader charge is not an oxidation state: in a salt it's usually smaller, and in an alloy it also counts how the atoms share the space.", "Our own script averages the atoms' charges, and gives any maximum of the density on a bond between two like atoms of a non-metal or metalloid to those atoms.", "The values leave out spin–orbit coupling.", "The remaining notes are on the crystal's structure and ground state.", "In our tests on five chlorides and bromides, the gap in r²SCAN with a U was up to 1.5 eV too narrow.", "With spin–orbit coupling a gap in r²SCAN+U+rVV10 is usually too narrow, so it needn't be nearer the real one than the gap without.", "r²SCAN+U+rVV10 can choose the wrong magnetic order, or give one to a crystal that really has none."], "caution": "The crystal's structure or ground state is in some doubt; see the notes after the results.", "structure": {"cell": {"a": 6.423, "b": 7.379, "c": 11.057, "beta": 124.17}, "sites": [["Pb", "4e", 0.275, 0.1007, 0.7476], ["Ni", "2a", 0, 0, 0], ["Cl", "4e", 0.1462, 0.0241, 0.2512], ["Cl", "4e", 0.2131, 0.7085, 0.0516], ["Cl", "4e", 0.3627, 0.1665, 0.0481]], "relaxed_in": "r²SCAN+U+rVV10 (U = 2.4 eV on Ni)", "starting_structure": "a calculated one from the Alexandria database"}, "values": {"mean_charges_e": {"Pb": 1.38, "Ni": 1.16, "Cl": -0.65}, "mean_basin_volumes_Å3": {"Pb": 22.5, "Ni": 10.0, "Cl": 27.0}}, "ground_state": {"method": "r²SCAN+U+rVV10", "program": "our DFT code", "energy_above_hull_meV_per_atom": 9, "magnetic_order": "antiferromagnetic", "kind_of_order_is_decided_in_this_method": false}, "notes_on_the_results": {"notes": ["The remaining notes are on the crystal's structure and ground state.", "The magnetic order is undecided, since the lowest states are too close to rank with confidence.", "The gap depends on the order: in r²SCAN+U+rVV10 and on the same k-points, another state, with a net moment of 2.0 μB per formula unit, has a gap that is 0.08 eV narrower."]}, "run_times": {"this_property": ["Our DFT code, r²SCAN+U+rVV10 single point with Bader charges (18 atoms, 96 k-points, spin-polarised): 96 s on 16 vCPUs (Intel Xeon)."]}}